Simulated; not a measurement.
{"formula": "RbLiOs2O8", "space_group": "C2/m", "property": "magnetic ordering temperature, exchange couplings and magnons", "method": {"name": "r²SCAN fit to collinear orders' energies, with a classical Monte Carlo", "program": "The DFT code and UppASD 6.0.2", "known_error": "On insulators in our tests, it came within a quarter of the measured ordering temperature for 8 of 17, and was mostly too high."}, "notes": ["These values belong to the calculated collinear order, which may well not be the real one, and another order would have others.", "The couplings are from the energies of collinear orders, with the relaxed crystal held. 19 runs were made, in cells of up to 24 atoms. The k-meshes have 48 to 96 points.", "The model leaves out anisotropy, which can hold a collinear order against a small gain.", "The Curie–Weiss temperature is much rougher than an ordering temperature, and can have the wrong sign where couplings compete.", "A coupling's neighbours are the number of such pairs that an atom of its first site has, on average.", "With the same couplings, quantum spins S would have mean-field and Curie–Weiss temperatures (S + 1)/S times as large as these classical ones.", "The values leave out spin–orbit coupling.", "The remaining notes are on the crystal's structure and ground state.", "r²SCAN can choose the wrong magnetic order, or give one to a crystal that really has none."], "caution": "Some of these results are doubtful; see the notes after them.", "values": {"neel_temperature_K": null, "mean_field_temperature_K": null, "curie_weiss_temperature_K": -14, "model_keeps_the_order": false, "magnon_bandwidth_meV": null, "mean_spins_with_what_they_induce_μB": {"Os": 1.0}, "chief_couplings": [{"pair": "Os–Os", "distance_Å": 4.0, "neighbours": 1, "spins": "opposed", "J_meV": -0.41}, {"pair": "Os–Os", "distance_Å": 4.84, "neighbours": 2, "spins": "half opposed", "J_meV": 0.33}, {"pair": "Os–Os", "distance_Å": 5.02, "neighbours": 1, "spins": "opposed", "J_meV": -2.27}, {"pair": "Os–Os", "distance_Å": 5.13, "neighbours": 4, "spins": "half opposed", "J_meV": 0.18}, {"pair": "Os–Os", "distance_Å": 5.95, "neighbours": 2, "spins": "opposed", "J_meV": -1.08}, {"pair": "Os–Os", "distance_Å": 6.94, "neighbours": 1, "spins": "parallel", "J_meV": -0.08}, {"pair": "Os–Os", "distance_Å": 7.79, "neighbours": 2, "spins": "parallel", "J_meV": -0.04}]}, "structure": {"cell": {"a": 8.362, "b": 5.954, "c": 8.169, "beta": 95.99}, "sites": [["Rb", "2a", 0, 0, 0], ["Li", "2c", 0, 0, 0.5], ["Os", "4i", 0.3856, 0, 0.7033], ["O", "4i", 0.2455, 0, 0.5319], ["O", "4i", 0.3264, 0, 0.9015], ["O", "8j", 0.0084, 0.2489, 0.309]], "relaxed_in": "r²SCAN", "starting_structure": "a calculated one from the Alexandria database"}, "ground_state": {"method": "r²SCAN", "program": "dft", "energy_above_hull_meV_per_atom": 35, "magnetic_order": "antiferromagnetic"}, "notes_on_the_results": {"notes": ["They are fitted to E = −Σ J e·e over pairs of unit vectors, so a positive J favours parallel spins. There are 8 couplings, out to 7.8 Å, which take in those of longer bonds. Of the couplings, 1 is too small to tell from none, and taken as none. The fit has no separate term for one bond within that reach, at 7.17 Å, so its coupling is either missing or taken in by others. The fit misses the energies by 0.00 meV per spin, where those energies span 5.5 meV per spin.", "All of one atom's couplings add up to: Os +4.67 meV. In such a sum each counts as positive where it favours this order. In the model, parallel spins lie 4.2 meV per spin above this order, with the structure held.", "Cooled in UppASD, the model ends in a spiral or canted state, 0.08 meV per spin below this order. That gain is 3.4% of the cooled state's energy. In that state the Os–Os pairs at 5.13 Å that are opposed in this order have a mean cosine of 0.00, and the Os–Os pairs at 5.13 Å that are parallel in this order have a mean cosine of 0.00.", "In a classical Monte Carlo (UppASD) the cooled state orders at 8.1 K, against 19 K in mean field. Since that state isn't the collinear order that was calculated, neither of its temperatures is given as a value.", "The remaining notes are on the crystal's structure and ground state.", "In r²SCAN, a gap as narrow as this crystal's is often half the real one, or less."]}, "run_times": {"this_property": ["r²SCAN single point, 17 runs (24 atoms, spin-polarised): from 8 s to 25 s (both of those: 48 k-points) on 16 vCPUs (Intel Xeon), summing to 4.2 min.", "r²SCAN single point, 2 runs (12 atoms, 96 k-points, spin-polarised): 19 to 29 s each on 4 vCPUs (Intel Xeon).", "UppASD, classical Heisenberg Monte Carlo temperature scan with the model's ground state (4 spins and 26 couplings per cell, supercells of some thousands of spins): 23 s on 16 vCPUs (AMD EPYC).", "Together these used 77 vCPU-minutes."]}}